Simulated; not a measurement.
{"formula": "C16H15N3O6", "space_group": "P1", "property": "band gap", "method": {"name": "HSE06, without phonons or spin–orbit coupling, but for the values that name the coupling", "program": "dft", "known_error": ""}, "notes": ["Coordinates of k are in the reciprocal axes of the conventional cell."], "structure": {"cell": {"a": 4.638, "b": 7.862, "c": 9.889, "alpha": 81.68, "beta": 82.4, "gamma": 75.78}, "sites": [["C", "1a", 0, 0, 0], ["C", "1a", -0.0025, 0.7319, 0.1658], ["C", "1a", 0.0846, 0.8967, 0.1216], ["C", "1a", 0.4848, 0.851, 0.7382], ["C", "1a", 0.501, 0.1203, 0.5812], ["C", "1a", 0.5193, 0.5665, 0.8857], ["C", "1a", 0.5882, 0.7309, 0.8597], ["C", "1a", 0.6154, 0.4529, 0.0009], ["C", "1a", 0.7336, 0.0621, 0.4626], ["C", "1a", 0.7575, 0.0616, 0.7896], ["C", "1a", 0.7513, 0.7839, 0.9501], ["C", "1a", 0.7712, 0.5038, 0.0922], ["C", "1a", 0.8331, 0.9484, 0.9164], ["C", "1a", 0.8372, 0.6719, 0.0715], ["C", "1a", 0.9575, 0.5027, 0.3735], ["C", "1a", 0.9778, 0.5291, 0.5209], ["H", "1a", 0.0686, 0.1232, 0.9715], ["H", "1a", 0.0998, 0.3749, 0.3498], ["H", "1a", 0.1975, 0.6978, 0.3349], ["H", "1a", 0.2666, 0.6382, 0.5878], ["H", "1a", 0.2814, 0.1094, 0.5622], ["H", "1a", 0.3956, 0.5267, 0.815], ["H", "1a", 0.4924, 0.2559, 0.5958], ["H", "1a", 0.5396, 0.141, 0.2923], ["H", "1a", 0.5669, 0.3232, 0.0202], ["H", "1a", 0.7362, 0.9266, 0.4472], ["H", "1a", 0.7272, 0.505, 0.3603], ["H", "1a", 0.8137, 0.649, 0.5464], ["H", "1a", 0.8442, 0.4087, 0.1782], ["H", "1a", 0.955, 0.0632, 0.4879], ["H", "1a", 0.923, 0.4169, 0.5896], ["O", "1a", 0.2729, 0.5446, 0.5322], ["O", "1a", 0.305, 0.1147, 0.1588], ["O", "1a", 0.3197, 0.817, 0.663], ["O", "1a", 0.3559, 0.8801, 0.3055], ["O", "1a", 0.6788, 0.1783, 0.3406], ["O", "1a", 0.8417, 0.1984, 0.7537], ["N", "1a", 0.0628, 0.6454, 0.287], ["N", "1a", 0.2541, 0.9666, 0.199], ["N", "1a", 0.5782, 0.0075, 0.7089]], "relaxed_in": "r²SCAN+rVV10", "starting_structure": "a measured one from the Crystallography Open Database"}, "values": {"band_gap_eV": 2.63, "gap_type": "indirect", "valence_top_at": "zone-boundary point k = (0, 0.5, 0)", "conduction_bottom_at": "zone-boundary point k = (0.5, 0, 0)", "least_direct_gap_eV": 2.77, "least_direct_gap_at": "zone-boundary point k = (0.5, 0, 0.5)", "band_gap_with_spin_orbit_eV": 2.63}, "ground_state": {"method": "r²SCAN+rVV10", "program": "dft", "energy_above_hull_meV_per_atom": 278, "band_gap_eV": 1.97, "magnetic_order": "none"}, "notes_on_the_results": {"notes": ["Spin–orbit coupling doesn't change the gap in r²SCAN on this structure, and so is taken not to change HSE06's."]}, "run_times": {"this_property": ["HSE06 single point with band energies (40 atoms, 30 k-points, bands at 7 k-points): 23 s on 16 vCPUs (AMD EPYC).", "r²SCAN single point, 2 runs (40 atoms): 8 s (30 k-points) and 22 s (120 k-points) on 16 vCPUs (AMD EPYC).", "r²SCAN single point with band energies, 3 runs (40 atoms, 30 k-points): from 10 s (bands at 138 k-points) to 25 s (bands at 75 k-points) on 16 vCPUs (AMD EPYC), summing to 45 s.", "r²SCAN+SOC single point with band energies (40 atoms, 30 k-points, with a search for the band edges over many further k-points): 71 s on 16 vCPUs (AMD EPYC).", "Together these used 45 vCPU-minutes.", "Of these, the runs added for a study of the band edges with spin–orbit coupling (methods run: r²SCAN, r²SCAN+SOC) used 39 vCPU-minutes.", "A calculation may also rest on runs that weren't added for it."]}}